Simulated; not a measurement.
{"formula": "MnSbSe2Cl", "space_group": "C2/m", "property": "Mössbauer parameters", "of": {"nucleus": "121Sb"}, "method": {"name": "r²SCAN+rVV10", "program": "dft", "known_error": "In our tests its isomer shifts missed 16 measured ones by 0.5 mm/s on average, and its quadrupole couplings missed 83 measured ones of various elements, three of them Sb's, by 10% in the median."}, "notes": ["The parameters are for atoms at rest. Velocities are for the γ ray of 37.13 keV. The coupling is eQVzz, for the ground level's tabulated quadrupole moment Q of −543 mb (Stone, IAEA, INDC(NDS)-0833, 2021).", "The hyperfine field rests on the calculated magnetic order, leaves out its orbital and dipolar parts, and isn't given as a value. At Sb in Pd₂MnSb it was 15% too large (Phys. Rev. C 13, OSTI 7362589).", "The isomer shift is against InSb, from the density at the nucleus by a straight line that is fitted to the measured shifts of 16 sites. In our tests that line put InSb itself at +0.47 mm/s, and not at zero. How well it ranks similar crystals hasn't been tested.", "Spin–orbit coupling is left out, which can move the gradients at and beside Sb. In our tests it moved some heavy elements' by next to nothing, and Bi's in Bi₂Se₃ by over half.", "The gradients are those of the magnetic state, whose order, uneven filling of the orbitals or slight distortion can give a site a gradient or an asymmetry that the structure's symmetry forbids.", "The remaining notes are on the crystal's structure and ground state.", "Without a U, the gap in r²SCAN+rVV10 of a compound with moments on an open d shell can be several times too narrow.", "r²SCAN+rVV10 can choose the wrong magnetic order, or give one to a crystal that really has none."], "values": {"sites": {"Sb": {"isomer_shift_mm_per_s": -6.08, "quadrupole_coupling_mm_per_s": 7.3, "Vzz_1e21_V_per_m2": -16.7, "asymmetry": 0.09, "Vzz_axis": "at 29° to its shortest bond (to Se)", "contact_hyperfine_field_T": null}}}, "structure": {"cell": {"a": 12.938, "b": 3.887, "c": 9.795, "beta": 92.41}, "sites": [["Mn", "2a", 0, 0, 0], ["Mn", "2c", 0, 0, 0.5], ["Sb", "4i", 0.2819, 0, 0.3032], ["Se", "4i", 0.0787, 0, 0.7501], ["Se", "4i", 0.3632, 0, 0.5533], ["Cl", "4i", 0.3807, 0, 0.9278]], "relaxed_in": "r²SCAN+rVV10", "starting_structure": "a calculated one, made by putting other elements into a structure from the Materials Project or the Crystallography Open Database and relaxing it with the learned potential PET-OMat"}, "ground_state": {"method": "r²SCAN+rVV10", "program": "dft", "energy_above_hull_meV_per_atom": 10, "magnetic_order": "antiferromagnetic"}, "notes_on_the_results": {"notes": ["At Sb the calculation gives a contact hyperfine field of size 4.1 T.", "By Löwdin's projections, Sb's valence shell holds 1.89 s and 2.44 p electrons, of which the p orbital along the axis of Vzz holds 0.90 electrons, and the two across it 0.77 each on average. These counts move charge from anions to cations, so they compare only between sites with like neighbours, and to about 0.03 electron. In our tests an imbalance of under 0.2 electron followed the gradient poorly. In a few test crystals an s electron was worth about −19 mm/s of shift, and a p electron +1."]}, "run_times": {"this_property": ["r²SCAN+rVV10 single point with electric field gradients (20 atoms, 80 k-points, spin-polarised): 48 s on 16 vCPUs (Intel Xeon).", "r²SCAN+rVV10 single point (20 atoms, 80 k-points, spin-polarised): 38 s on 16 vCPUs (AMD EPYC).", "Together these used 23 vCPU-minutes."]}}